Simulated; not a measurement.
{"formula": "NiIrPt2", "space_group": "Cmmm", "property": "Bader charges", "method": {"name": "r²SCAN, with Bader's analysis of the density", "program": "our DFT code", "known_error": "In our tests on over 100 crystals, our DFT code's and VASP's mean charges of an element differed by 0.01 e in the median, and by about 0.3 e at most, in perchlorates, where our DFT code's match a calculation with all the electrons."}, "notes": ["A Bader charge is not an oxidation state: in a salt it's usually smaller, and in an alloy it also counts how the atoms share the space.", "Our own script averages the atoms' charges, and gives any maximum of the density on a bond between two like atoms of a non-metal or metalloid to those atoms.", "Electrons between the atoms, as in an electride, count as an atom's unless the density has a maximum there.", "The values leave out spin–orbit coupling.", "The remaining notes are on the crystal's structure and ground state.", "r²SCAN can give a metal moments that are too large, or that the real one lacks, and can choose the wrong order."], "values": {"mean_charges_e": {"Ni": 0.52, "Ir": -0.01, "Pt": -0.25}, "mean_basin_volumes_Å3": {"Ni": 10.1, "Ir": 14.9, "Pt": 15.7}}, "structure": {"cell": {"a": 5.4, "b": 7.689, "c": 2.714}, "sites": [["Ni", "2a", 0, 0, 0], ["Ir", "2b", 0.5, 0, 0], ["Pt", "4f", 0.25, 0.25, 0.5]], "relaxed_in": "r²SCAN", "starting_structure": "a calculated one from the Alexandria database"}, "ground_state": {"method": "r²SCAN", "program": "our DFT code", "energy_above_hull_meV_per_atom": 46, "magnetic_order": "ferromagnetic"}, "run_times": {"this_property": ["Our DFT code, r²SCAN single point with Bader charges (4 atoms, 3,672 k-points, spin-polarised): 82 s on 16 vCPUs (Intel Xeon)."]}}